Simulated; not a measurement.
{"formula": "CoSb2O3Cl2", "space_group": "P-1", "property": "refractive index and optical absorption", "method": {"name": "r²SCAN+U+rVV10 by independent particles, moved to HSE06's gap, without excitons, local fields, phonons or spin–orbit coupling", "program": "dft", "known_error": "We have no test on magnets, and in our tests on 54 other crystals with direct gaps over 1.2 eV, it missed the refractive index measured below the gap by 3% on average."}, "notes": ["In a magnet one shift for all transitions is crude, and those within an ion's own shell, which colour many such crystals, are missing. Local fields would lower the index and the absorption most for light polarised perpendicular to its layers. In our tests on four layered semiconductors, that index less the one within the layers was 0.2 to 0.6 too high, so a large birefringence may be half the real one, and a small one many times too small or of the wrong sign. If p, d or f levels of Sb form a band edge, spin–orbit coupling mixes them, which can brighten a weak or forbidden transition, though not one that parity forbids, and can shrink the spread between polarisations.", "The onsets share the error of HSE06's gap. In our tests on 44 magnetic insulators of 3d metals, HSE06 missed the measured gap, mostly an edge of absorption, by 0.7 eV on average, and was usually too wide.", "The remaining notes are on the crystal's structure and ground state.", "In our tests on oxides, the gap in r²SCAN with a U missed measured ones by 0.5 eV on average, and was about as often too wide as too narrow.", "r²SCAN+U+rVV10 can choose the wrong magnetic order, or give one to a crystal that really has none."], "structure": {"cell": {"a": 5.261, "b": 7.364, "c": 7.969, "alpha": 90.9, "beta": 81.94, "gamma": 79.44}, "sites": [["Co", "2i", 0.0201, 0.4836, 0.2885], ["Sb", "2i", 0.3931, 0.7138, 0.9829], ["Sb", "2i", 0.4278, 0.7237, 0.5367], ["O", "2i", 0.2649, 0.4912, 0.4718], ["O", "2i", 0.2733, 0.6517, 0.7662], ["O", "2i", 0.2823, 0.4831, 0.081], ["Cl", "2i", 0.1556, 0.2035, 0.7629], ["Cl", "2i", 0.2564, 0.1371, 0.285]], "relaxed_in": "r²SCAN+U+rVV10 (U = 2.3 eV on Co)", "starting_structure": "a calculated one from the Open Quantum Materials Database"}, "values": {"refractive_index_at_long_wavelengths": 2.07, "electronic_permittivity": 4.3, "refractive_index_at_589_nm": 2.14, "refractive_index_at_589_nm_by_polarisation": {"at 31° from b": 2.05, "at 27° from c": 2.13, "at 34° from a": 2.24}, "birefringence_at_long_wavelengths": 0.157, "birefringence_at_589_nm": 0.193, "abbe_number": 21, "onset_of_direct_absorption_at_1_per_μm_eV": 4.06, "onset_above_band_gap_eV": 0.26, "onset_of_direct_absorption_at_10_per_μm_eV": 4.44, "direct_absorption_at_589_nm_per_μm": 0, "efficiency_of_an_ideal_solar_cell_0.5_μm_thick_by_direct_absorption_percent": 0.0}, "ground_state": {"method": "r²SCAN+U+rVV10", "program": "dft", "energy_above_hull_meV_per_atom": 0, "magnetic_order": "antiferromagnetic"}, "notes_on_the_results": {"notes": ["Every transition is moved up by 0.67 eV, which makes the least direct gap 3.83 eV, as in HSE06. The band gap in HSE06 is 3.80 eV, and without phonons nothing is absorbed between the two.", "The transition across r²SCAN+U+rVV10's least direct gap is forbidden or nearly so: its Kane energy 2|p|²/m is under 0.01 eV. The first transition at that point whose mean Kane energy is 1 eV or more lies 0.61 eV higher.", "Some polarisation reaches 1 per μm at 4.03 eV, and at 4.22 eV all of them do, a spread of 0.20 eV. The first polarisation lies at 35° from c and the last at 31° from b, 86° apart.", "Up to 11 eV, the mean ε₂, smoothed by 0.1 eV, has a peak of 5.9 at 6.7 eV."]}, "run_times": {"this_property": ["HSE06 single point with band energies (32 atoms, 12 k-points, bands at 8 k-points, spin-polarised): 89 s on 32 vCPUs (Intel Xeon).", "r²SCAN+U+rVV10 single point with independent-particle optics (32 atoms, 72 k-points, 295 bands, k·p interpolation between the k-points, spin-polarised): 2.0 min on 16 vCPUs (AMD EPYC).", "r²SCAN+U+rVV10 single point with independent-particle optics (32 atoms, 72 k-points, 1 k-point for the optics, 76 empty bands, spin-polarised): 7.7 min on 16 vCPUs (Intel Xeon).", "Together these used 3.4 vCPU-hours."]}}